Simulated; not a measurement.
{"material": "amorphous Al₇₆Y₂₄ oxide", "family": "amorphous high-κ oxides", "design": {"base": "Al", "second": "Y", "second_percent": 24, "third": null, "third_percent": 0, "fourth": null, "fourth_percent": 0, "nitrogen": 0}, "nominal_atomic_percent": {"Al": 30.4, "O": 60.0, "Y": 9.6}, "method": "The learned potential PET-MAD-S 1.6 cooled 6 melts of about 100 atoms (starting temperature 3300 to 4100 K) at 72 to 90 K/ps, with its pressure corrected to DFT's, to 45% of their starting temperature, and then to 300 K in a few ps. r²SCAN+rVV10 then relaxed each glass's atoms and volume at 0 K. Springs kept the hot anions from pairing. So fast a quench leaves more disorder than a real glass has, and the composition may really crystallise or unmix. VASP then calculated the cells in r²SCAN+rVV10 at one k-point, without spin. A cell counts as relaxed if no force is over 0.15 eV/Å. A learned potential proposes how the ions follow a strain or a field, and directions in which it slides are pinned. That can leave one cell's modulus a fifth too high. The moduli are Voigt's averages, an upper bound. Neighbours are counted within 1.32 times the cation's usual distance to its three nearest anions, and their means are over the cations. The mean bond length averages each kind of bond's median. The formation energy is from the elements' crystals and molecules, whose runs had their own cutoff and k-meshes, with no correction. The electrons' responses are plain r²SCAN's. The spectrum is of independent electrons on a finer mesh, with the empty bands raised by HSE06's shift. Tauc's line is fitted where α is 30,000 to 200,000 per cm, and no gap is given where it ends well below the cells' lowest transitions. The index is at 633 nm, from ε∞ in a finite field, with that spectrum's dispersion.", "check_against_measurements": {"summary": "Against measurements on dense films and bulk glasses of oxides and oxynitrides, this method's mean error, and its root-mean-square error in a change, were: density 1% low and 5% (45 cases); Young's modulus 18% low and 21% (29 cases); index 1% high and 3% (34 cases); dielectric constant κ 3% low and 37% (76 cases); Tauc gap 13% low and 23% (31 cases, and 1 with no value). Over amorphous materials of all sorts, they were 1% high and 2% for 50 bond lengths, and 1% high and 13% for 53 coordination numbers. No formation energy or thermal conductivity was compared.", "properties": {"density": {"bar": "met", "least_change_taken_as_resolved": "12%"}, "Young's modulus": {"bar": "missed, with an error in a change of 21% (23% among films), against a bar of 11% and 64% for predicting no change", "least_change_taken_as_resolved": "26%"}, "refractive index": {"bar": "missed, with an error in a change of 4.1% among films, against a bar of 3.5% and 19% for predicting no change", "least_change_taken_as_resolved": "7%"}, "dielectric constant κ": {"bar": "missed, with an error in a change of 37% (45% among films), against a bar of 15% and 90% for predicting no change", "least_change_taken_as_resolved": "57%"}, "Tauc gap": {"bar": "missed, with an error in a change of 23%, against a bar of 9% and 39% for predicting no change", "least_change_taken_as_resolved": "26%"}, "mean bond length": {"bar": "missed, with an error in a change of 2.7% among films, against a bar of 2% and 22% for predicting no change", "least_change_taken_as_resolved": "4%"}, "mean coordination number": {"bar": "missed, with an error in a change of 13% (15% among films), against a bar of 10% and 69% for predicting no change", "least_change_taken_as_resolved": "17%"}}}, "density_g_per_cm3": {"mean": 3.789, "standard_error": 0.043, "cells": 6}, "youngs_modulus_gpa": {"mean": 137.946, "standard_error": 5.409, "cells": 6}, "refractive_index": {"mean": 1.761, "standard_error": 0.009, "cells": 4}, "static_dielectric_constant": {"mean": 11.287, "standard_error": 0.522, "cells": 4}, "tauc_gap_ev": {"mean": 5.831, "standard_error": 0.036, "cells": 4}, "mean_coordination": {"mean": 5.033, "standard_error": 0.04, "cells": 6}, "mean_bond_length_angstrom": {"mean": 1.966, "standard_error": 0.008, "cells": 6}, "formation_energy_ev_per_atom": {"mean": -3.384, "standard_error": 0.009, "cells": 6}, "reuss_lower_bound_on_youngs_modulus_gpa": 127.706, "neighbours": {"Al": {"O": {"number": 4.544, "median_distance_angstrom": 1.805}}, "O": {"Al": {"number": 2.297, "median_distance_angstrom": 1.805}, "Y": {"number": 1.058, "median_distance_angstrom": 2.316}}, "Y": {"O": {"number": 6.569, "median_distance_angstrom": 2.316}}}, "spectrum": {"note": "Near and below the gap it includes the defect states that so fast a quench leaves.", "photon_energy_ev": [4.8, 5.3, 5.8, 6.3, 6.8, 7.3, 7.8, 8.3, 8.8], "epsilon_2": [0.0, 0.004, 0.031, 0.141, 0.362, 0.762, 1.267, 1.851, 2.392]}, "notes_on_the_results": {"remarks": ["HSE06's highest filled and lowest empty levels at Γ, which may be a defect's, lie 5.44, 5.38, 5.16, 5.35 eV apart in the cells. It puts the six levels on each side of the gap 1.16 eV further apart, on average, than r²SCAN does.", "Tauc's line is fitted to the cells' mean r²SCAN spectrum of independent electrons, raised by that much, where α is 30,000 to 200,000 cm⁻¹. α first reaches 10,000 cm⁻¹ at 6.00 eV and 100,000 cm⁻¹ at 7.15 eV.", "The cells' own indices are 1.773, 1.734, 1.766, 1.770, and those cells' mean density is 3.753 g/cm³."]}, "run_times": ["melt and quench on the learned potential PET-MAD-S 1.6 (with VASP's single points, to correct its pressure), 4 runs (100 atoms): 3,113 to 6,438 s each on 4 vCPUs (AMD EPYC, Intel Xeon).", "r²SCAN+rVV10 relaxation in VASP, 6 runs (100 atoms): 232 to 473 s each on 16 vCPUs (AMD EPYC, Intel Xeon).", "r²SCAN response to a field in VASP, 4 runs (100 atoms): 697 to 1,912 s each on 16 vCPUs (AMD EPYC, Intel Xeon).", "r²SCAN+rVV10 force constants in VASP, 4 runs (100 atoms): 442 to 600 s each on 16 vCPUs (AMD EPYC, Intel Xeon).", "r²SCAN+rVV10 elastic constants in VASP, 6 runs (100 atoms): 632 to 1,257 s each on 16 vCPUs (AMD EPYC, Intel Xeon).", "HSE06 levels in VASP, 4 runs (100 atoms): 106 to 392 s each on 16 vCPUs (AMD EPYC, Intel Xeon).", "r²SCAN optical spectrum in VASP, 4 runs (100 atoms): 426 to 762 s each on 16 vCPUs (AMD EPYC).", "melt and quench on the learned potential PET-MAD-S 1.6, 2 runs (100 atoms): 3,110 to 4,288 s each on 4 vCPUs (AMD EPYC, Intel Xeon)."]}